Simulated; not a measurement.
{"material": "amorphous SiO₂/largely crystalline HfO₂ with an oxide layer of 75% C and 25% Al", "family": "dipole layers between amorphous silica and largely crystalline hafnia", "design": {"dopant": "C", "codopant": "Al", "share": 25}, "added_cations_1e14_per_cm2": {"Al": 1.81, "C": 5.44}, "method": "Learned potentials made this structure. NEP89 quenched the two films, and PET-MAD relaxed them, and then, with every mass set to 25 u, melted the middle of the stack at 5000 K, held it at 3200 K for 4.5 ps, cooled it to 1400 K in 9 ps and then to 100 K, and relaxed it. r²SCAN at 500 eV (PAW, Γ point, dipole correction) then relaxed it for up to 12 steps, towards 0.12 eV/Å. Atoms tagged 0 stayed where the potentials put them, and those tagged 2 moved as one body. The undoped stacks' and crystalline oxides' values were calculated beforehand in the DFT code, with the same PAW files. A threshold shift is the vacuum step of a blank, which is the same stack with a layer of HfO₂, less this stack's. In trials with C alone, no chain of bonds joined the silica to the hafnia in 12 of 16 cells. The shift of such a cell is that of two separate faces with the oxide between them, and not of a bonded gate stack. About half of the carbon was free CO₂.", "check_against_measurements": "This method missed its check: for six elements, differences between mean shifts were 0.32 V off, where 0.25 was allowed and predicting no change gives 0.44. That supports a large change's direction, and not its size. The other quantities are unchecked. Measured with Al alone, in other stacks: +40 mV for each 10¹⁴/cm² (Suarez-Segovia et al., IEEE Electron Device Letters), and +0.12 V for 0.56 nm of its oxide (Zheng et al., IEEE Transactions on Electron Devices, 2022). No measured shift was compared for C.", "limits": "There is no silicon channel, gate metal or fixed charge, and the layer was put at the interface by hand. The potentials have no explicit long-range electrostatics. PET-MAD's energies favour large dipoles more than r²SCAN's do, so it probably exaggerates differences between layers. The slab's free faces can set its gap. The melt's height is fixed by an assumed volume for each oxide, which the added thickness mostly repeats.", "note": "This is one small glass. Its step scatters from glass to glass by 0.6 to 1.2 V, depending on the layer, so only the mean of many is a prediction. A state's shares are as the DFT code divides it among the atoms, and another division would give other shares.", "zero_of_the_shifts": "The blank only adds HfO₂ to HfO₂, which should shift nothing, yet its vacuum step lies 0.26 ± 0.05 V from that of the stack with no layer, for an unknown cause. So the zero of these shifts is unsure by about that much, and those from the blank were mostly more negative than the measured ones.", "threshold_shift_of_all_cells_V": {"mean": -0.354, "standard_error": 0.119, "cells": 121, "mean_from_the_stack_with_no_layer": -0.088}, "r2SCAN": {"vacuum_step_hafnia_less_silica_eV": -2.527, "slab_gap_eV": 3.937, "highest_filled_state_shares": {"O": 0.96, "Si": 0.03, "Hf": 0.0, "C": 0.0, "Al": 0.01}, "lowest_empty_state_shares": {"O": 0.4, "Si": 0.0, "Hf": 0.6, "C": 0.0, "Al": 0.0}, "threshold_shift_V": 1.105, "largest_force_left_eV_per_angstrom": 0.688, "dopants": {"Al": {"effective_coordination_number": 3.81, "oxygen_bond_angstrom": 1.762, "share_of_its_oxygens_on_Si": 0.5, "share_of_its_oxygens_on_Hf": 0.38}, "C": {"effective_coordination_number": 2.15, "oxygen_bond_angstrom": 1.181, "share_of_its_oxygens_on_Si": 0.0, "share_of_its_oxygens_on_Hf": 0.38}}, "Si_O_Si_bridges": 43, "oxygens_on_one_Si": 10, "O_O_bonds": 0}, "structure_from_the_learned_potentials": {"cell_angstrom": [10.5, 10.5, 30.0], "elements": "O O Si O O O O O O Si Si O Si Si Si O O O Si O O O Si O O O Si Si O O Si O O O Si O Si O O Si O O O O O Si O Si O Si Si O O Si Si Si O O O O O Si O O O O Si Si O O O O Hf Hf O Hf O O Hf O Hf O O Hf Hf O Hf O Hf O O O O O O Hf O O O O O Hf O Hf O O Hf Hf O O Hf O O O O O O O O O Hf O O O O Hf O O Hf Hf Hf O O Hf O Hf Hf O O O O O Hf O O O C C Al O O O O C O O O O C O O O O C Al O C", "tags": "10000100011111010100010000011110100100011101110110011100100100010010101011121212111122212122221111112211112121212221212212112212111122222222112211111111111111111111111", "positions_angstrom": [[5.165, 4.561, 10.267], [2.27, 1.735, 8.523], [4.449, 5.534, 6.325], [8.019, 7.15, 5.332], [8.524, 3.012, 6.557], [8.876, 2.172, 13.124], [5.318, 6.712, 5.584], [0.569, 9.319, 8.772], [6.514, 10.289, 7.823], [2.802, 0.698, 9.748], [1.927, 8.996, 11.466], [5.78, 8.587, 9.808], [6.509, 1.873, 18.877], [1.755, 10.246, 14.297], [6.81, 8.898, 8.64], [4.55, 10.063, 18.338], [5.598, 1.404, 5.96], [8.326, 9.049, 9.261], [6.651, 0.181, 6.224], [6.735, 7.722, 7.53], [9.37, 0.597, 7.976], [3.099, 10.416, 15.243], [8.494, 4.187, 7.67], [1.124, 5.967, 8.448], [9.398, 8.479, 7.023], [2.342, 7.92, 7.301], [1.857, 1.486, 6.935], [7.69, 2.739, 12.182], [4.174, 1.173, 10.486], [1.084, 7.719, 10.801], [5.028, 3.405, 13.408], [7.057, 4.287, 8.37], [2.798, 5.738, 10.63], [2.818, 5.676, 6.231], [5.484, 4.293, 8.714], [7.598, 4.495, 16.195], [4.62, 2.615, 6.457], [8.17, 0.663, 5.788], [8.886, 5.684, 7.253], [4.984, 8.467, 11.2], [1.831, 9.11, 13.089], [5.116, 6.878, 11.665], [1.88, 10.378, 6.703], [3.413, 8.553, 11.093], [6.744, 1.577, 11.453], [1.296, 6.212, 10.117], [4.791, 5.529, 7.92], [9.867, 3.795, 10.373], [5.412, 9.835, 12.04], [1.972, 9.331, 7.936], [1.638, 6.504, 6.981], [8.361, 3.703, 11.039], [1.181, 1.059, 13.586], [4.279, 5.488, 11.288], [9.27, 1.555, 6.653], [6.573, 7.714, 5.91], [8.47, 8.186, 19.697], [0.367, 1.914, 6.376], [4.869, 4.063, 5.725], [6.616, 3.61, 13.078], [4.868, 2.918, 8.059], [9.285, 6.987, 6.371], [3.149, 9.836, 8.928], [4.177, 4.574, 12.635], [9.59, 3.572, 8.698], [6.321, 9.27, 5.438], [5.251, 0.959, 11.72], [9.541, 9.507, 8.279], [1.757, 0.045, 10.866], [3.066, 2.214, 6.138], [0.066, 5.273, 10.601], [0.346, 6.641, 5.98], [6.564, 7.087, 19.506], [8.336, 4.491, 20.447], [9.925, 0.27, 20.997], [3.003, 0.697, 23.13], [9.767, 5.05, 16.785], [8.253, 9.788, 22.652], [4.371, 3.909, 20.265], [6.501, 7.383, 24.665], [1.257, 2.481, 18.24], [2.856, 6.442, 16.261], [5.058, 1.964, 19.737], [4.394, 3.099, 16.87], [10.002, 5.944, 23.142], [2.999, 4.57, 24.615], [8.256, 3.28, 24.238], [2.94, 0.685, 21.006], [4.754, 8.531, 24.236], [2.512, 3.253, 19.783], [1.254, 7.06, 22.849], [4.751, 1.815, 22.845], [4.753, 7.062, 22.847], [3.0, 9.821, 24.598], [1.377, 6.113, 18.998], [8.031, 9.99, 20.5], [5.326, 8.13, 15.632], [0.644, 9.704, 15.381], [0.874, 0.579, 18.663], [1.851, 3.748, 16.487], [10.001, 7.382, 24.664], [3.003, 5.944, 23.142], [3.137, 5.5, 20.946], [1.279, 4.748, 20.519], [6.557, 5.595, 20.904], [0.635, 8.563, 19.402], [6.502, 5.947, 23.139], [0.406, 9.474, 17.269], [10.006, 2.13, 24.658], [9.996, 5.763, 20.964], [8.253, 8.534, 24.236], [6.469, 0.578, 21.157], [8.258, 4.539, 22.659], [1.257, 1.814, 22.84], [1.248, 9.786, 22.651], [3.075, 1.652, 17.387], [6.505, 9.826, 24.608], [7.328, 3.091, 19.599], [4.758, 9.787, 22.652], [10.007, 4.572, 24.616], [1.301, 10.078, 20.537], [3.003, 2.127, 24.665], [4.589, 4.362, 18.408], [2.37, 8.973, 17.452], [4.748, 4.536, 22.659], [4.752, 3.28, 24.24], [0.224, 2.302, 16.411], [6.503, 4.573, 24.61], [2.882, 7.572, 18.86], [4.694, 10.268, 20.316], [9.918, 6.967, 18.94], [6.166, 8.743, 20.453], [8.251, 7.063, 22.847], [10.005, 0.695, 23.132], [6.503, 2.133, 24.661], [1.253, 8.53, 24.236], [6.503, 0.697, 23.133], [3.005, 7.38, 24.668], [10.002, 9.824, 24.607], [8.254, 1.814, 22.845], [3.057, 8.768, 20.383], [4.749, 7.022, 18.742], [1.255, 3.279, 24.238], [1.253, 4.535, 22.657], [8.108, 6.844, 11.81], [1.257, 6.374, 14.584], [0.936, 3.164, 15.726], [2.054, 6.397, 15.411], [0.13, 2.29, 12.987], [0.297, 2.82, 11.293], [6.054, 2.174, 17.34], [7.707, 10.306, 14.795], [10.433, 3.544, 19.489], [7.889, 6.703, 12.934], [7.474, 0.57, 18.894], [7.674, 6.582, 14.073], [6.952, 7.723, 17.228], [4.688, 3.533, 14.994], [8.679, 4.774, 16.477], [8.209, 5.768, 18.932], [4.649, 1.876, 12.937], [0.745, 3.431, 14.52], [9.93, 7.8, 17.194], [8.345, 10.472, 15.729], [3.434, 10.4, 16.994], [8.96, 0.112, 16.714], [6.125, 7.918, 16.422]]}, "structure_after_r2SCAN": {"cell_angstrom": [10.5, 10.5, 30.0], "elements": "O O Si O O O O O O Si Si O Si Si Si O O O Si O O O Si O O O Si Si O O Si O O O Si O Si O O Si O O O O O Si O Si O Si Si O O Si Si Si O O O O O Si O O O O Si Si O O O O Hf Hf O Hf O O Hf O Hf O O Hf Hf O Hf O Hf O O O O O O Hf O O O O O Hf O Hf O O Hf Hf O O Hf O O O O O O O O O Hf O O O O Hf O O Hf Hf Hf O O Hf O Hf Hf O O O O O Hf O O O C C Al O O O O C O O O O C O O O O C Al O C", "tags": "10000100011111010100010000011110100100011101110110011100100100010010101011121212111122212122221111112211112121212221212212112212111122222222112211111111111111111111111", "positions_angstrom": [[5.159, 4.547, 10.263], [2.27, 1.735, 8.523], [4.449, 5.534, 6.325], [8.019, 7.15, 5.332], [8.524, 3.012, 6.557], [8.706, 2.084, 13.014], [5.318, 6.712, 5.584], [0.569, 9.319, 8.772], [6.514, 10.289, 7.823], [2.767, 0.702, 9.721], [1.783, 8.97, 11.298], [5.724, 8.595, 9.772], [5.528, 1.311, 18.397], [1.328, 10.128, 14.002], [6.81, 8.898, 8.64], [3.741, 9.618, 17.9], [5.598, 1.404, 5.96], [8.322, 9.05, 9.267], [6.651, 0.181, 6.224], [6.735, 7.722, 7.53], [9.37, 0.597, 7.976], [2.674, 10.015, 14.899], [8.494, 4.187, 7.67], [1.124, 5.967, 8.448], [9.398, 8.479, 7.023], [2.342, 7.92, 7.301], [1.857, 1.486, 6.935], [7.554, 2.742, 12.098], [4.118, 1.182, 10.454], [1.029, 7.68, 10.624], [4.876, 3.372, 13.317], [7.057, 4.287, 8.37], [2.76, 5.72, 10.583], [2.818, 5.676, 6.231], [5.484, 4.293, 8.714], [7.115, 3.562, 15.742], [4.62, 2.615, 6.457], [8.17, 0.663, 5.788], [8.886, 5.684, 7.253], [4.905, 8.47, 11.152], [1.327, 8.994, 12.841], [5.056, 6.878, 11.598], [1.88, 10.378, 6.703], [3.325, 8.573, 11.175], [6.638, 1.596, 11.339], [1.258, 6.158, 10.074], [4.791, 5.529, 7.92], [9.788, 3.799, 10.34], [5.366, 9.827, 11.984], [1.972, 9.331, 7.936], [1.638, 6.504, 6.981], [8.281, 3.752, 11.03], [1.034, 1.075, 13.422], [4.235, 5.486, 11.229], [9.27, 1.555, 6.653], [6.573, 7.714, 5.91], [7.326, 7.647, 18.802], [0.367, 1.914, 6.376], [4.869, 4.063, 5.725], [6.475, 3.577, 13.029], [4.868, 2.918, 8.059], [9.285, 6.987, 6.371], [3.149, 9.836, 8.928], [4.074, 4.566, 12.554], [9.59, 3.572, 8.698], [6.321, 9.27, 5.438], [5.182, 0.937, 11.665], [9.541, 9.507, 8.279], [1.688, 0.051, 10.791], [3.066, 2.214, 6.138], [0.036, 5.237, 10.604], [0.346, 6.641, 5.98], [5.467, 6.494, 18.767], [7.36, 3.971, 19.789], [8.83, -0.35, 20.384], [1.905, 0.14, 22.503], [9.007, 4.825, 16.24], [7.154, 9.232, 22.024], [3.461, 3.5, 19.794], [5.403, 6.827, 24.037], [0.419, 2.016, 17.778], [1.377, 6.29, 15.528], [4.119, 1.604, 19.293], [3.541, 2.772, 16.442], [8.904, 5.388, 22.514], [1.9, 4.014, 23.988], [7.158, 2.723, 23.61], [1.866, 0.125, 20.384], [3.656, 7.975, 23.608], [1.564, 2.87, 19.241], [0.156, 6.504, 22.222], [3.653, 1.259, 22.217], [3.655, 6.506, 22.219], [1.902, 9.264, 23.971], [0.278, 5.645, 18.324], [6.955, 9.342, 19.854], [4.405, 7.153, 14.634], [0.053, 9.723, 14.969], [-0.138, 0.163, 18.162], [1.388, 3.516, 16.217], [8.903, 6.826, 24.037], [1.905, 5.387, 22.514], [2.072, 5.109, 20.354], [0.231, 4.349, 19.893], [5.421, 4.983, 20.208], [-0.471, 8.07, 18.712], [5.404, 5.39, 22.511], [-0.51, 9.176, 16.692], [8.908, 1.574, 24.031], [8.93, 5.283, 20.367], [7.155, 7.978, 23.609], [5.402, -0.046, 20.527], [7.16, 3.982, 22.031], [0.159, 1.258, 22.212], [0.15, 9.23, 22.024], [2.163, 1.212, 16.964], [5.407, 9.27, 23.98], [6.507, 2.444, 19.048], [3.66, 9.231, 22.025], [8.909, 4.016, 23.988], [0.219, 9.52, 19.922], [1.905, 1.57, 24.037], [3.839, 3.991, 17.957], [1.449, 8.661, 17.0], [3.65, 3.98, 22.032], [3.654, 2.723, 23.612], [-0.413, 2.324, 15.879], [5.405, 4.017, 23.982], [1.79, 7.071, 18.226], [3.635, 9.625, 19.83], [8.839, 6.506, 18.038], [5.128, 8.046, 19.908], [7.153, 6.507, 22.22], [8.906, 0.139, 22.504], [5.404, 1.576, 24.033], [0.155, 7.974, 23.608], [5.404, 0.141, 22.505], [1.907, 6.824, 24.04], [8.904, 9.268, 23.979], [7.156, 1.258, 22.217], [1.964, 8.194, 19.797], [3.648, 6.622, 17.991], [0.157, 2.722, 23.61], [0.155, 3.978, 22.029], [8.077, 6.946, 11.744], [0.069, 6.416, 13.618], [0.474, 3.12, 15.361], [0.725, 6.354, 14.561], [-0.063, 2.239, 12.803], [0.178, 2.727, 11.15], [5.069, 1.632, 16.875], [6.532, 10.575, 14.566], [9.446, 3.076, 18.921], [7.733, 6.64, 12.805], [6.468, -0.027, 18.317], [7.395, 6.357, 13.885], [5.859, 6.785, 16.404], [4.352, 3.516, 14.85], [8.049, 4.187, 15.982], [7.189, 5.205, 18.255], [4.556, 1.826, 12.888], [0.46, 3.495, 14.165], [8.973, 7.528, 16.4], [7.342, 10.588, 15.371], [2.651, 10.01, 16.623], [8.183, 0.066, 16.196], [5.118, 6.964, 15.511]]}, "run_times": ["melt and quench of 2 cells with the learned potential PET-MAD, 64 runs (167 atoms): 2,160 to 5,905 s each on 4 vCPUs (AMD EPYC, Intel Xeon).", "r²SCAN relaxation, 125 runs (167 atoms): 148 to 845 s each on 16 vCPUs (AMD EPYC, Intel Xeon).", "HSE06 single point, 4 runs (167 atoms): 375 to 515 s each on 16 vCPUs (AMD EPYC)."]}